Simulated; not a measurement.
{"formula": "PbS", "space_group": "Fm-3m", "property": "a dopant's or impurity's charge states, levels and formation energy", "of": {"defect": "V on Pb's site"}, "series": ["Guests on Pb's site in PbS (Fm-3m)", "V on Pb's site in different crystals"], "results": {"r²SCAN+rVV10": {"method": {"name": "r²SCAN+rVV10 supercell at one k-point, searched from several starting structures in PBEsol, corrected for its size, and set against HSE06's band edges, with the energies of the states that are stable or nearly so from a larger supercell of 128 atoms at four k-points", "program": "VASP 6.6.1 for the supercells and the alignment of the band edges, and our DFT code for the host's permittivities, gap in HSE06 and competing phases, with our own scripts for the search, the relaxations and the size correction", "known_error": "As it's run here, against 45 measured levels of 3d metals on a site (19 in Si or Ge), this method was 0.21 eV off on average, or 17% of the gap (101% at worst), and mostly too high, where guessing mid-gap is 24% off. Any that it didn't find in the gap (8) count as at its edge. That missed our pass mark, since it often mistook the change from one guest to another. As it's run here, 30 levels of 3d metals were 0.19 eV from measured ones on average, or 22% of their mean depth, and mostly too high. Any that it didn't find in the gap (1) count as at its edge. For impurities of all sorts it missed our pass mark in Ge, since it lacked over a fifth of the levels and it often mistook the change from one guest to another: 29 levels were 24% of the gap off on average, and mostly too high. The tests of the method as it's run here weren't blind: the calculation, and our rules for which values count, were refined after results on those cases had been seen, though nothing was fitted to them. With earlier builds and no larger supercell, a blind test passed our mark on 28 levels of Ti to Cu, nearly all in tetrahedral semiconductors, whose depths were 0.18 eV from measured ones on average (21% of the mean depth), though both in gaps of over 3.5 eV were 0.8 eV too high. Formation energies were checked only for 8 interstitial 3d metals in Si, and were 0.43 eV (16%) from measured ones on average, and mostly too low.", "formation_energies": "They are VASP's, all lowered by 0.06 eV, which is our DFT code's difference from it on single points at a charge of 0, each with its own elements. That is because VASP's PAW files here are lighter."}, "values": {"host_band_gap_in_HSE06_eV": 0.8, "stable_charges": [1, 0], "transition_levels": [{"charges": "+1/0", "above_valence_band_eV": 0.38, "below_conduction_band_eV": 0.42}], "formation_energy_with_fermi_level_at_valence_band_top_eV": {"+3": 0.9, "+2": 0.68, "+1": 0.64, "0": 1.02}, "formation_energy_with_fermi_level_in_mid_gap_eV": 1.02, "growth_for_these_energies": {"favours_the_defect": "most", "chemical_potentials_from_elements_at_0_K_eV": {"V": -1.59, "Pb": -0.23}, "in_equilibrium_with": ["solid VS from the Materials Project"]}, "unpaired_electrons": {"+1": 2, "0": 3}, "capture_of_a_carrier": {"check_of_the_relaxation_energy": {"method": "r²SCAN+rVV10 in VASP, on its own structures, corrected for each cell's size", "in_the_first_supercell_at_one_k_point_eV": 0.29, "in_128_atoms_with_four_k_points_eV": 0.29}, "charge_before": 1, "captures": "electron", "zero_phonon_line_eV": 0.42, "relaxation_energy_eV": 0.29, "mean_phonon_energy_meV": 25, "huang_rhys_factor": 11.6, "classical_barrier_to_nonradiative_capture_eV": 0.02, "emission_peak_if_radiative_eV": null, "emission_width_at_300_K_eV": null}}, "bader_charges": {"method": "Bader's partition of r²SCAN+rVV10's density in our DFT code, on VASP's structures and spins, in units of e. They are usually much smaller than formal charges.", "by_the_cell's_charge": {"+1": {"guest": 1.54, "atom_that_it_replaces": 1.06, "nearest_neighbours": [{"element": "S", "count": 6, "mean_charge": -1.06, "in_the_perfect_crystal": -1.06}]}, "0": {"guest": 1.31, "atom_that_it_replaces": 1.06, "nearest_neighbours": [{"element": "S", "count": 6, "mean_charge": -1.09, "in_the_perfect_crystal": -1.06}]}}}, "second_code": {"method": "Our DFT code repeated the stable states in r²SCAN+rVV10 as single points on VASP's structures and spins, with its own PAW files and its own energies of the elements. It then searched each for a lower electronic state, with the spin free and the atoms held. The structures, the band edges, any change in a larger supercell and any hydrogen-like estimate are taken from the first calculation, so those aren't checked.", "levels_above_valence_band": {"(+1/0)": {"VASP_eV": 0.38, "dft_eV": 0.38, "difference_as_percent_of_the_gap": -0.5}}, "formation_energy_from_the_elements_in_mid_gap": {"VASP_eV": -0.27, "dft_eV": -0.33, "difference_as_percent": -21.8}, "search_by_charge": {"+1": "It found no state more than 0.05 eV lower.", "0": "It found no state more than 0.05 eV lower."}}}, "HSE06": {"method": {"name": "HSE06 supercell at one k-point, with the atoms relaxed from where r²SCAN+rVV10 left them after a search in PBEsol, and corrected for its size, with r²SCAN+rVV10's changes of energy in a larger supercell of 128 atoms at four k-points", "program": "Our DFT code, after the semilocal runs in VASP 6.6.1, with our own scripts for the search, the relaxations and the size correction", "known_error": "As it's run here, against 45 measured levels of 3d metals on a site (19 in Si or Ge), this method was 0.18 eV off on average, or 16% of the gap (101% at worst), where guessing mid-gap is 24% off. Any that it didn't find in the gap (7) count as at its edge. That missed our pass mark, since it often mistook the change from one guest to another. As it's run here, 30 levels of 3d metals were 0.18 eV from measured ones on average, or 21% of their mean depth. Any that it didn't find in the gap (5) count as at its edge. For impurities of all sorts it missed our pass mark in Ge, since it lacked over a fifth of the levels and it often mistook the change from one guest to another: 30 levels were 24% of the gap off on average, and mostly too high. The tests of the method as it's run here weren't blind: the calculation, and our rules for which values count, were refined after results on those cases had been seen, though nothing was fitted to them."}, "values": {"host_band_gap_eV": 0.8, "stable_charges": [1, 0], "transition_levels": [{"charges": "+1/0", "above_valence_band_eV": 0.2, "below_conduction_band_eV": 0.6}]}}, "DD-RSH-CAM": {"method": {"name": "DD-RSH-CAM supercell at one k-point, with the atoms relaxed from where r²SCAN+rVV10 left them after a search in PBEsol, and corrected for its size, with r²SCAN+rVV10's changes of energy in a larger supercell of 128 atoms at four k-points", "program": "Our DFT code, after the semilocal runs in VASP 6.6.1, with our own scripts for the search, the relaxations and the size correction", "known_error": "As it's run here, against 42 measured levels of 3d metals on a site (19 in Si or Ge), this method was 0.23 eV off on average, or 19% of the gap (89% at worst), where guessing mid-gap is 24% off. Any that it didn't find in the gap (7) count as at its edge. That missed our pass mark, since it often mistook the change from one guest to another. It gave no value for 3 more. As it's run here, 27 levels of 3d metals were 0.44 eV from measured ones on average, or 51% of their mean depth. We count that as a miss. Any that it didn't find in the gap (7) count as at its edge. It gave no value for 3 more, which may be the harder ones. For impurities of all sorts it missed our pass mark in Ge, since it lacked over a fifth of the levels and it often mistook the change from one guest to another: 30 levels were 23% of the gap off on average, and mostly too high. The tests of the method as it's run here weren't blind: the calculation, and our rules for which values count, were refined after results on those cases had been seen, though nothing was fitted to them."}, "values": {"host_band_gap_eV": 0.59, "stable_charges": [0], "transition_levels": []}}}, "formation_energy_from_the_elements_in_mid_gap": {"about": "The guest comes from its element at 0 K, and any atom that it replaces returns to its own, so no compound limits their chemical potentials. The Fermi level is in the middle of HSE06's gap, and each method has its own lowest charge there. The elements have r²SCAN's structures and magnetic orders in each method, but for weak moments and moves worth under 0.05 eV, and any change that r²SCAN found in a larger supercell is added in each. Unless it's noted otherwise, the r²SCAN and rev-vdW-DF2 values are VASP's, shifted by our DFT code's difference from it on single points in r²SCAN. The HSE06 value comes from the same code and supercells as its levels, with no dispersion forces. The rev-vdW-DF2 value comes from single points in VASP on r²SCAN's structures and spins, at each charge within 0.5 eV of the lowest in r²SCAN. HSE06's and rev-vdW-DF2's formation energies haven't been checked against measurements. The charge in mid-gap is 0 in r²SCAN+rVV10, 0 in HSE06, +1 in rev-vdW-DF2. HSE06's value rests on elemental V, and a hybrid is poorly suited to a metal with partly filled d bands.", "r²SCAN+rVV10": {"program": "VASP, shifted towards our DFT code", "charge": 0, "energy_eV": -0.33}, "HSE06": {"program": "our DFT code", "charge": 0, "energy_eV": -1.42, "by_charge_with_fermi_level_at_valence_band_top_eV": {"+1": -1.63, "0": -1.42}}, "rev-vdW-DF2": {"program": "VASP, shifted towards our DFT code", "charge": 1, "energy_eV": 0.3}, "agreement": {"on_the_sign": "they disagree", "spread_eV": 1.72, "spread_as_percent_of_the_mean_size": 252}}, "explaining_quantities": {"about": "These are for the first supercell, and the charges that came out stable, except those whose energy is only an estimate. Each functional relaxes from the last one's structure, and stops once it's predicted to gain under 8 meV more (16 in r²SCAN, after its first step), so distances may be a few hundredths of an Å off its own minimum, or still the last one's. One k-point can split bonds that should be equal, by as much as 6% for a soft centre in a narrow gap, and so a splitting of that size doesn't show a real distortion. A guest's move off its site may be false too. Orbitals are Kohn–Sham ones at the supercell's one k-point, which misses the band edges, and count from that functional's own valence-band top with no correction for the cell's charge, so they aren't transition levels. The nearest atoms needn't all be bonded.", "host_band_edges_on_r²SCAN+rVV10's_structure_with_the_mean_potentials_aligned": {"r²SCAN+rVV10": {"valence_band_top_eV": 0.0, "conduction_band_bottom_eV": 0.6}, "HSE06": {"valence_band_top_eV": -0.15, "conduction_band_bottom_eV": 0.66}}, "host_static_permittivity_in_r²SCAN_principal_values": [217.1, 217.1, 217.1], "r²SCAN+rVV10": {"moments_and_shares": "within VASP's atomic spheres", "nearest_atoms_of_the_replaced_atom_Å": {"S": [2.97, 2.97, 2.97, 2.97, 2.97, 2.97]}, "by_charge": {"+1": {"nearest_atoms_Å": {"S": [2.49, 2.5, 2.55, 2.56, 2.7, 2.75]}, "guest_off_its_site_Å": 0.01, "largest_move_of_a_host_atom_Å": 0.49, "the_cell's_moment_μB": 2, "moment_on_the_guest_μB": 2.01, "highest_filled_orbital": {"eV": -0.33, "percent_on_the_guest": 36}, "lowest_empty_orbital": {"eV": 0.27, "percent_on_the_guest": 76}}, "0": {"nearest_atoms_Å": {"S": [2.61, 2.64, 2.64, 2.64, 2.76, 2.77]}, "guest_off_its_site_Å": 0.01, "largest_move_of_a_host_atom_Å": 0.37, "the_cell's_moment_μB": 3, "moment_on_the_guest_μB": 2.6, "highest_filled_orbital": {"eV": 0.32, "percent_on_the_guest": 82}, "lowest_empty_orbital": {"eV": 0.97, "percent_on_the_guest": 2}}}}, "HSE06": {"moments_and_shares": "Hirshfeld's and Voronoi's, in our DFT code", "nearest_atoms_of_the_replaced_atom_Å": {"S": [2.97, 2.97, 2.97, 2.97, 2.97, 2.97]}, "by_charge": {"+1": {"nearest_atoms_Å": {"S": [2.46, 2.46, 2.53, 2.53, 2.66, 2.69]}, "guest_off_its_site_Å": 0.01, "largest_move_of_a_host_atom_Å": 0.53, "the_cell's_moment_μB": 2, "moment_on_the_guest_μB": 1.97, "highest_filled_orbital": {"eV": -0.51, "percent_on_the_guest": 3}, "lowest_empty_orbital": {"eV": 1.09, "percent_on_the_guest": 54}}, "0": {"nearest_atoms_Å": {"S": [2.63, 2.65, 2.67, 2.67, 2.77, 2.78]}, "guest_off_its_site_Å": 0.01, "largest_move_of_a_host_atom_Å": 0.35, "the_cell's_moment_μB": 3, "moment_on_the_guest_μB": 2.78, "highest_filled_orbital": {"eV": -0.29, "percent_on_the_guest": 23}, "lowest_empty_orbital": {"eV": 1.21, "percent_on_the_guest": 1}}}}, "DD-RSH-CAM": {"moments_and_shares": "Hirshfeld's and Voronoi's, in our DFT code", "nearest_atoms_of_the_replaced_atom_Å": {"S": [2.97, 2.97, 2.97, 2.97, 2.97, 2.97]}, "by_charge": {"0": {"nearest_atoms_Å": {"S": [2.65, 2.67, 2.69, 2.69, 2.78, 2.78]}, "guest_off_its_site_Å": 0.01, "largest_move_of_a_host_atom_Å": 0.33, "the_cell's_moment_μB": 3, "moment_on_the_guest_μB": 2.81, "highest_filled_orbital": {"eV": -0.46, "percent_on_the_guest": 4}, "lowest_empty_orbital": {"eV": 1.01, "percent_on_the_guest": 0}}}}}, "structure": {"host": {"relaxed_in": "r²SCAN+rVV10", "relaxed_by": "our DFT code", "cell": {"a": 5.942}, "sites": [["Pb", "4a", 0, 0, 0], ["S", "4b", 0.5, 0.5, 0.5]], "starting_structure": "a measured one from the Crystallography Open Database"}, "defect_in_r²SCAN+rVV10": {"supercell_vectors_Å": [[8.913, 0.0, -8.913], [0.0, 8.913, -8.913], [8.913, 8.913, 0.0]], "the_16_nearest_atoms_from_the_guest_by_charge_Å": {"+1": [["S", -0.04, 2.49, -0.05], ["S", -0.05, -2.5, -0.05], ["S", 2.55, -0.01, -0.02], ["S", -0.02, -0.01, 2.56], ["S", -2.7, 0.0, -0.05], ["S", -0.05, -0.01, -2.75], ["Pb", -2.9, -2.93, 0.03], ["Pb", 0.03, -2.93, -2.91], ["Pb", -2.89, 2.95, 0.02], ["Pb", 0.03, 2.96, -2.9], ["Pb", -2.94, 0.01, -2.94], ["Pb", -2.91, 0.01, 2.98], ["Pb", 0.04, -2.93, 2.97], ["Pb", 2.98, -2.93, 0.03], ["Pb", 0.04, 2.95, 2.95], ["Pb", 2.99, 0.01, -2.92]], "0": [["S", -0.04, 2.61, -0.05], ["S", -0.04, -2.63, -0.05], ["S", -0.02, 0.0, 2.64], ["S", 2.64, 0.0, -0.02], ["S", -2.76, -0.01, -0.04], ["S", -0.04, -0.01, -2.77], ["Pb", -2.87, -2.94, 0.04], ["Pb", 0.05, -2.94, -2.87], ["Pb", -2.86, 2.96, 0.04], ["Pb", 0.04, 2.96, -2.87], ["Pb", -2.92, 0.01, -2.92], ["Pb", -2.88, 0.01, 2.98], ["Pb", 2.98, 0.01, -2.89], ["Pb", 0.06, -2.92, 2.97], ["Pb", 2.98, -2.92, 0.05], ["Pb", 0.05, 2.95, 2.97]]}}}, "notes": {"on all the methods": ["Charges from +3 to −1 were calculated, in a supercell of 54 atoms whose images lie 12.6 Å apart. There, at one mean-value k-point, away from Γ, VASP relaxed 74 defect structures with PBEsol, and then, with r²SCAN+rVV10, the best at each charge that the defect held. A relaxation stops, often at its first step in the second functional, once it is predicted to gain under 4 meV more in the first or 8 meV in the second (16 after its first step), and that gain is counted. One that runs out of steps may have up to 50 meV left. The size correction (after Kumagai and Oba) uses a static permittivity of over 200. Of the structures in PBEsol, 40 began from random distortions, at charges of +3, +2, +1 and 0. Where PBEsol left other forms near the best there, the lowest few were relaxed in r²SCAN+rVV10 too. Last, three in PBEsol began from the best structure of a nearby charge. That stage, with its finds carried to nearby charges, lowered the first supercell's own state by 0.05 eV at +2. Since the first supercell's size can decide between close structures, five more of them, at charges of +2 and +1, were relaxed in r²SCAN+rVV10 in a larger one too. No clearly lower state came of that.", "Only the nearest neighbours are listed, so longer bonds may be left out.", "Every value leaves out spin–orbit coupling, which in r²SCAN+rVV10 narrows the host's gap by 0.48 eV (82%).", "The host was relaxed with its symmetry kept. On a coarser k-mesh that both codes took, VASP's gap with the supercell's PAW files differs from our DFT code's in HSE06 by +0.011 eV (+1.4%), and in DD-RSH-CAM by +0.051 eV (+8.7%). The conduction-band bottom is set by our DFT code's gap, so depths below it from VASP's cells would change by as much against VASP's own.", "DD-RSH-CAM's share of exact exchange comes from the electronic permittivity in r²SCAN, and wasn't made self-consistent. Fitted to the screening in the random-phase approximation on r²SCAN's bands, its inverse range is 1.22 Å⁻¹.", "Spin–orbit coupling closes the host's gap in r²SCAN, or nearly does, and may invert its bands, so that gap's change may understate how far the edges move.", "The search can still miss a lower structure. In 91 settled defects of a random sample, twelve further random starting structures at each charge that they held lowered the least energy at some Fermi level by over 0.1 eV in 11, in r²SCAN's first supercell. The median of those falls was 0.4 eV (17% of the gap), and the largest 1.9 eV. Counting unstable charges too, 27 of 424 states fell by over 0.1 eV. This record's values include no such further random structures.", "At a charge of +2, the stage with random starts replaced the search's earlier state, for a gain of under 0.5 eV. That earlier state may not have gone on to any larger supercell or hybrid, where it could be the lower. ", "To scale any error here, 0.1 eV is 12% of this crystal's gap in HSE06. The tests and other runs of ours that the methods' notes cite mostly used earlier builds of the programs."], "on r²SCAN+rVV10": ["Aligned by the mean electrostatic potential, HSE06's valence-band top lies 0.15 eV below r²SCAN+rVV10's, and its conduction-band bottom 0.06 eV above r²SCAN+rVV10's, whose gap is 0.60 eV with the supercell's settings. Unless it is said below, a deep level stays put while those edges move, so its depth changes by that edge's shift.", "With r²SCAN+rVV10, VASP also relaxed the states that are stable or nearly so in a larger supercell, of 128 atoms whose images lie 16.8 Å apart, and corrected them likewise. That changed their energies by +0.22 eV at +3, +0.06 eV at +2, +0.07 eV at +1 and +0.09 eV at 0. In that cell they and the perfect crystal were last relaxed with four k-points in place of one, which by itself changed their energies by up to 0.08 eV. But at +2 the run with four can't be used, as it didn't finish, moved the far atoms too or brought one of the defect's levels into a band. So the energy there is less sure, and takes that change from the nearest charge that has its own. The results include those changes, while the structures and the relaxation that follows a capture are the first cell's. Any other charge takes the change of the nearest one that was repeated. Counting from the valence-band top, the first cell alone gave (+1/0) at 0.37 eV.", "At a charge of +1, with two unpaired electrons and 90% of the atoms' spin on one V, it has 6 S at 2.49 to 2.75 Å, where Pb had 6 S at 2.97 Å. At a charge of 0, with three unpaired electrons and 96% of the atoms' spin on one V, it has 6 S at 2.61 to 2.77 Å, where Pb had 6 S at 2.97 Å.", "At a charge of +3 it or the atoms near it can rearrange, but the best such structure that was found misses being stable by 0.26 eV where it comes nearest: it has 4 S at 2.20 Å, where Pb had 6 S at 2.97 Å (of which 2 S are now 3.60 Å away), and lies 0.6 Å off the site, and 2 S atoms have moved 0.9 Å towards the defect's site.", "At a charge of +1 the defect can capture an electron from the conduction-band bottom, which frees 0.42 eV. The atoms then move, by 2.0 amu^½ Å in mass-weighted distance, and give 0.29 eV to phonons, so the emission peaks at 0.14 eV. Of that relaxation, 0.12 eV is the correction for the cell's size, mostly for the ions' polarisation beyond it. The motion and its forces are only those within the cell. By the forces that set off that motion, the phonons' mean energy is 25 meV, and so the Huang–Rhys factor is 12. That makes the band 0.20 eV wide at half its height in the cold, and 0.30 eV at 300 K. The two states' parabolas cross 0.02 eV up, which is the classical barrier to capture without light. Any error in HSE06's gap passes into these energies. Stiff modes rule the phonons' mean energy, so the Huang–Rhys factor is a lower bound. This isn't the light of a transition within V's own d or f shells, which wasn't calculated. By these energies so much of what the capture frees goes to phonons that it would hardly give light, so its peak and width are only for information. In our tests of an earlier version of this method in GaN, emission peaks were 0.15 to 0.9 eV too low, or 4 to 26% of its gap.", "Where V has a partly filled d or f shell, its levels are less sure, since r²SCAN misplaces such a shell.", "The chemical potentials rest on energies at 0 K in r²SCAN+rVV10, by our DFT code, of the elements, the host and any competing phases, each relaxed within its symmetry and searched for lower magnetic states in small cells. Those phases were picked from lists of known and predicted crystals by earlier calculations and learned potentials' estimates, so one may have been missed. Unmeasured cells that seem to be only the host with a little of the guest weren't counted.", "The formation energy depends only on the difference between the two chemical potentials, and other pairs may give the same."], "on HSE06": ["Our DFT code then relaxed the perfect cell and four of the defect's structures in HSE06, on the same lattice but without dispersion forces. The perfect cell's atoms hardly moved. The valence-band top is the perfect cell's highest level, moved by HSE06's step from its k-point to the true top, and the gap of 0.8 eV is HSE06's by our DFT code.", "At each structure's end our DFT code searched for a lower electronic state, with the net spin free. The atoms were held in that search, so it can miss a state that is lower only once they have moved. For the states that count it found none more than 0.03 eV lower.", "With r²SCAN+rVV10, VASP also relaxed the states that are stable or nearly so in a larger supercell, of 128 atoms whose images lie 16.8 Å apart, and corrected them likewise. That changed their energies by +0.22 eV at +3, +0.06 eV at +2, +0.07 eV at +1 and +0.09 eV at 0. In that cell they and the perfect crystal were last relaxed with four k-points in place of one, which by itself changed their energies by up to 0.08 eV. But at +2 the run with four can't be used, as it didn't finish, moved the far atoms too or brought one of the defect's levels into a band. So the energy there is less sure, and takes that change from the nearest charge that has its own. HSE06 wasn't run in that cell, and its energies at those charges are given the same changes. Any other charge takes the change of the nearest one that was repeated.", "As the Fermi level rises through the gap, the defect's charge goes from +1 to 0. (+1/0) lies 0.20 eV above the valence-band top and 0.60 eV below the conduction-band bottom. No negative state was found to be stable in the gap.", "Counting from the valence-band top, the study from r²SCAN+rVV10's energies, in the same gap, has (+1/0) at 0.38 eV.", "At a charge of +1, with two unpaired electrons and 94% of the atoms' spin on one V, it has 6 S at 2.46 to 2.69 Å, where Pb had 6 S at 2.97 Å. At a charge of 0, with three unpaired electrons and 92% of the atoms' spin on one V, it has 6 S at 2.63 to 2.78 Å, where Pb had 6 S at 2.97 Å.", "In HSE06 some of the charge is in a band at a charge of +2, so that state is left out.", "The defect's own relaxation in HSE06 gained 0.08 eV at +3, 0.03 eV at +1 and 0.02 eV at 0.", "At a charge of +1 the defect can capture an electron from the conduction-band bottom, which frees 0.60 eV. The atoms then move, by 2.7 amu^½ Å in mass-weighted distance, and give 0.46 eV to phonons, so the emission peaks at 0.13 eV. Of that relaxation, 0.13 eV is the correction for the cell's size, mostly for the ions' polarisation beyond it. The motion and its forces are only those within the cell. By the forces that set off that motion, the phonons' mean energy is 27 meV, and so the Huang–Rhys factor is 17. That makes the band 0.26 eV wide at half its height in the cold, and 0.38 eV at 300 K. The two states' parabolas cross 0.01 eV up, which is the classical barrier to capture without light. Any error in HSE06's gap passes into these energies. Stiff modes rule the phonons' mean energy, so the Huang–Rhys factor is a lower bound. This isn't the light of a transition within V's own d or f shells, which wasn't calculated. By these energies so much of what the capture frees goes to phonons that it would hardly give light, so its peak and width are only for information. This hybrid's light, as it's calculated here, wasn't checked against measurement.", "Where V has a partly filled d or f shell, its levels are less sure, since its starting structures and spins come from semilocal functionals, and a hybrid too can misplace such a shell."], "on DD-RSH-CAM": ["Our DFT code then relaxed the perfect cell and four of the defect's structures in DD-RSH-CAM, on the same lattice but without dispersion forces. The perfect cell's atoms hardly moved. The valence-band top is the perfect cell's highest level, moved by DD-RSH-CAM's step from its k-point to the true top, and the gap of 0.6 eV is DD-RSH-CAM's by our DFT code. DD-RSH-CAM's share of exact exchange falls from 100% at short range to 7% at long range, which is the inverse of the crystal's electronic permittivity, and is half way between at 0.4 Å.", "At each structure's end our DFT code searched for a lower electronic state, with the net spin free. The atoms were held in that search, so it can miss a state that is lower only once they have moved. At a charge of +3 it found a state 0.16 eV lower, with a net moment of 0.0 μB, which isn't counted, since a carrier is in a band or a wide orbital there, which gains too much by exchange with itself in so small a cell.", "With r²SCAN+rVV10, VASP also relaxed the states that are stable or nearly so in a larger supercell, of 128 atoms whose images lie 16.8 Å apart, and corrected them likewise. That changed their energies by +0.22 eV at +3, +0.06 eV at +2, +0.07 eV at +1 and +0.09 eV at 0. In that cell they and the perfect crystal were last relaxed with four k-points in place of one, which by itself changed their energies by up to 0.08 eV. But at +2 the run with four can't be used, as it didn't finish, moved the far atoms too or brought one of the defect's levels into a band. So the energy there is less sure, and takes that change from the nearest charge that has its own. DD-RSH-CAM wasn't run in that cell, and its energies at those charges are given the same changes. Any other charge takes the change of the nearest one that was repeated.", "The defect is neutral at every Fermi level, with no level found in the gap. No positive state was found to be stable in the gap (though the crossing (+1/0) lies only 0.07 eV inside the valence band). No negative state was found to be stable in the gap.", "Counting from the valence-band top, the study from r²SCAN+rVV10's energies, in HSE06's gap of 0.8 eV, has (+1/0) at 0.38 eV. That puts (+1/0) 0.42 eV below HSE06's conduction-band bottom.", "At a charge of 0, with three unpaired electrons and 93% of the atoms' spin on one V, it has 6 S at 2.65 to 2.78 Å, where Pb had 6 S at 2.97 Å.", "In DD-RSH-CAM some of the charge is in a band at a charge of +2, so that state is left out.", "The defect's own relaxation in DD-RSH-CAM gained 0.08 eV at +3, 0.03 eV at +1 and 0.03 eV at 0.", "Where V has a partly filled d or f shell, its levels are less sure, since its starting structures and spins come from semilocal functionals, and a hybrid too can misplace such a shell."]}, "run_times": ["HSE06 single point, with a search for lower states, in our DFT code, 2 runs (54 atoms): 236 to 403 s each on 8 vCPUs (AMD EPYC, Intel Xeon).", "HSE06 relaxation, with a search for lower states, in our DFT code, 5 runs (54 atoms): 96 to 1,497 s each on 8 vCPUs (AMD EPYC, Intel Xeon).", "HSE06 band edges of the host in our DFT code (2 atoms): 17 s on 16 vCPUs (AMD EPYC).", "DD-RSH-CAM single point, with a search for lower states, in our DFT code (54 atoms): 337 s on 8 vCPUs (Intel Xeon).", "DD-RSH-CAM relaxation, with a search for lower states, in our DFT code, 5 runs (54 atoms): 187 to 3,889 s each on 8 vCPUs (AMD EPYC).", "DD-RSH-CAM band edges of the host in our DFT code (2 atoms): 12 s on 16 vCPUs (Intel Xeon).", "HSE06 single point of a reference in our DFT code, 2 runs (1 atoms): 14 to 21 s each on 8 vCPUs (AMD EPYC).", "r²SCAN+rVV10 single point, with a search for lower states, in our DFT code, 3 runs (54 atoms): 67 to 178 s each on 8 vCPUs (AMD EPYC, Intel Xeon).", "r²SCAN+rVV10 single point of a reference in our DFT code, 2 runs (1 atoms): 3 s each on 8 vCPUs (AMD EPYC)."]}